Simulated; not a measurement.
{"formula": "InAs", "space_group": "F-43m", "property": "the gap in a hybrid made for molecules, with unscreened exchange at long range", "method": {"name": "a long-range corrected hybrid, starting from the crystal as relaxed in r²SCAN+rVV10", "program": "dft", "settings": {"hybrid": "CAM-B3LYP"}, "run_in": "CAM-B3LYP", "as_run": ["The DFT code calculated the crystal as relaxed in r²SCAN+rVV10, with no atom moved, in CAM-B3LYP, which has 19% exact exchange at short range and 65% at long range, with parameters fitted to molecules."], "in_general": "CAM-B3LYP (Yanai et al., 2004) and LC-ωPBE (Vydrov and Scuseria, 2006) lack a crystal's screening. Spin–orbit coupling and zero-point motion are left out. Allowing for those, in our tests CAM-B3LYP's gaps were 1 to 3 eV too wide in semiconductors and main-group oxides, and LC-ωPBE's 4 to 5, reaching 5 and 7 with partly filled d shells. CAM-B3LYP was within about 1 eV in alkali halides and alkaline-earth fluorides. The DFT code gives the levels and the moments. Our own scripts find the band edges, taking levels between the k-mesh's points from a like hybrid of shorter range."}, "notes": ["The DFT code calculated the crystal as relaxed in r²SCAN+rVV10, with no atom moved, in CAM-B3LYP, which has 19% exact exchange at short range and 65% at long range, with parameters fitted to molecules."], "structure": {"cell": {"a": 6.083}, "sites": [["In", "4a", 0, 0, 0], ["As", "4c", 0.25, 0.25, 0.25]], "relaxed_in": "r²SCAN+rVV10", "starting_structure": "a measured one from the Crystallography Open Database"}, "values": {"band_gap_by_CAM-B3LYP_in_eV": 2.41}, "notes_on_the_results": {"notes": ["Band gap (CAM-B3LYP): 2.41 eV, direct, at Γ. r²SCAN+rVV10's own gap is 0.13 eV, and direct."]}, "run_times": {"this_calculation": ["CAM-B3LYP single point (2 atoms, 7×7×7 k-mesh): 37 s on 16 vCPUs (Intel Xeon).", "The DFT code, double-range-separated hybrid single point with band energies, 2 runs (2 atoms, 7×7×7 k-mesh): 11 s (bands at 2 k-points) and 44 s (bands at 1 k-point) on 16 vCPUs (Intel Xeon).", "Together these used 25 vCPU-minutes."]}}